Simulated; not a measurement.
{"film": "amorphous In–Ga–Zn oxide (In:Ga:Zn = 2:1:3)", "defect": "one added H", "method": "Plane-wave PAW DFT in VASP 6.6.1, with the potentials In_d, Ga_d_GW, Zn, O and H, at 450 eV, in a periodic amorphous cell of about 72 metal atoms, made self-consistent at the one k-point (¼, ¼, ¼). Each run begins with a rough one in PBEsol, which in a charged cell gives a BRMIX warning, as it starts from neutral atoms. Every run is a single point at a structure that r²SCAN relaxed in our DFT code, in a cell that a learned potential had quenched. A defect's structure is a minimum from a search about one site. It needn't be the lowest there, nor its charge the stable one. The cell has one defect for about 100 O, and a uniform background cancels any charge. Its O are matched to the perfect film's by the least movement, which also names any vacant site, and a distance from the defect is from the nearest of that site and its H. r²SCAN and LAK are meta-GGAs, and HSE06 is a screened hybrid. A hyperfine coupling, as ESR or ENDOR sees it, is between the cell's one unpaired electron and a nucleus, with the atoms at rest, scalar relativity and no spin–orbit coupling. It has an isotropic (Fermi contact) part and a dipolar one, and its principal values include both. The core's polarisation is included for O, and left out for the metals. The nuclear g-factors are 5.586 for ¹H, −0.758 for ¹⁷O, 1.231 for ¹¹⁵In, 1.344 for ⁶⁹Ga and 0.350 for ⁶⁷Zn, from PySCF's table. An atom's spin is that within its own sphere, so the atoms' spins add up to less than one, and H's small sphere holds only about 37% of a neutral H atom's. The spread is the share of the atoms over which the spin lies, by the participation ratio of their spins' sizes. The pattern's standard deviation is that in field of all the ESR lines together, resolved splittings included, from the couplings of all the cell's In, Ga and H, taken as those isotopes, over all directions, at a g of 2 and in a much greater field. It isn't one line's width, and where one nucleus gives most of it, ESR may see separate lines. In, Ga and Zn count as bonded to O within 2.65, 2.35 and 2.5 Å, and to H within 2.45, 2.2 and 2.25, and H to O within 1.3.", "film's_making": "The film is modelled by 7 cubic, periodic and stoichiometric cells of 162 atoms, with no surface and no hydrogen of their own. A learned potential cooled each from a melt, at 10 K/ps from 1,900 to 700 K, at no pressure. 3 more of this film's cells were dropped for beginning to crystallise. r²SCAN relaxed the cells to zero pressure, though a cube keeps a shear stress of about 1 GPa, and aged them: it put a vacancy (neutral, and +2) or a proton at each O, or a hydride beside each metal atom, relaxed, undid that and relaxed again, and kept any form that was over 0.04 eV lower with no O–O or metal–metal bond. A wider search can still find lower ones. A sputtered or ALD film isn't made so, and its structure may differ.", "known_errors": "Such a form is almost never the stable one, and many sites have none. Of about 2,100, 99% lay over the mean of the two neighbouring charges in HSE06, and a neutral H atom by 1.7 to 3.2 eV. In eight small radicals in r²SCAN, each element's largest principal values were on average within 3% of those of PySCF with all electrons. In another, whose spin lies in a p orbital of O, r²SCAN's isotropic part there was 50% too large, and HSE06's 4%. At a Zn with spin in its d shell, the core's term that is left out can exceed the isotropic coupling. In six defects' cells in r²SCAN, four k-points moved the largest isotropic coupling by at most 3%, though in three the gap closed, so a larger cell, which wasn't tried, might not hold the electron so. LAK's and HSE06's values are at r²SCAN's structure, and would differ at their own. No second code has repeated a film.", "lab_check": "Against the largest principal values at ten nuclei, of interstitial Zn in ZnSe, H in CaF₂, muonium in MgO and the radicals ZnH, GaO and InO, HSE06's median miss was 5%, with eight within 30%, which passes our bars of 15% and three quarters. r²SCAN's was 5%, and LAK's 6%. But the only Ga and In among them, in GaO and InO, were 46 and 68% too small in HSE06, 30 and 44% in r²SCAN, and 10 and 12% in LAK. We found no measured coupling of a vacancy, or in a film.", "series": "Hyperfine couplings: added H atoms in amorphous In–Ga–Zn oxide (In:Ga:Zn = 2:1:3)", "cell": {"name": "cell 3, site 135", "atoms_with_no_defect": "In24 Ga12 Zn36 O90", "side_Å": 12.69, "film's_density_g/cm³": 6.06}, "charge": "0", "hydrogen_is": "H on metal", "about_this_form": ["This form is a minimum in r²SCAN, but not in HSE06. Relaxing it in HSE06 in our DFT code led to another structure, with a move of 1.4 Å and a formation energy about 2.1 eV lower, whose highest electron lies in the conduction band. All values here, HSE06's included, are at r²SCAN's structure."], "electrons": "one fewer than O²⁻, OH⁻, H⁻ and H₂ need, as with a neutral H atom or a hole on O", "spin's_spread": {"r²SCAN": 0.057, "LAK": 0.058, "HSE06": 0.047}, "atom_with_the_most_spin_in_its_sphere": {"r²SCAN": "H 162", "LAK": "H 162", "HSE06": "H 162"}, "nuclei,_which_are_any_H_and_the_atoms_with_the_most_spin_or_contact_density": [{"nucleus": "¹H of atom 162", "neighbours_(and_how_many_O_each_metal_has)": "Zn at 1.70 Å (4 O), In at 2.02 Å (5 O); nearest O at 2.28 and 2.49 Å", "spin_in_s,_p_and_d": {"r²SCAN": "0.177 0.001 0.000", "LAK": "0.174 0.001 0.000", "HSE06": "0.210 0.000 0.000"}, "isotropic_coupling_MHz": {"HSE06": 801}, "principal_values_MHz": {"HSE06": [799, 799, 805]}}, {"nucleus": "¹⁷O of atom 156", "neighbours_(and_how_many_O_each_metal_has)": "Zn at 1.96 Å (4 O), Zn at 1.98 Å (4 O), Zn at 2.15 Å (4 O), In at 2.22 Å (6 O); H at 2.28 Å", "from_the_defect_Å": 2.28, "in_the_perfect_film": "Zn at 1.92 Å (4 O), Zn at 2.00 Å (5 O), In at 2.25 Å (6 O), In at 2.28 Å (6 O)", "moved_from_there_Å": 1.16, "spin_in_s,_p_and_d": {"r²SCAN": "0.004 0.133 0.000", "LAK": "0.005 0.143 0.000", "HSE06": "0.005 0.142 0.000"}, "isotropic_coupling_MHz": {"HSE06": -30.7}, "principal_values_MHz": {"HSE06": [-3.5, -3.8, -84.7]}}, {"nucleus": "¹⁷O of atom 73", "neighbours_(and_how_many_O_each_metal_has)": "Zn at 1.91 Å (4 O), Zn at 1.97 Å (4 O), Zn at 2.01 Å (4 O), Ga at 2.15 Å (5 O)", "from_the_defect_Å": 2.49, "in_the_perfect_film": "Zn at 1.90 Å (4 O), Zn at 1.98 Å (4 O), Zn at 2.00 Å (4 O), Ga at 2.11 Å (5 O)", "moved_from_there_Å": 0.09, "spin_in_s,_p_and_d": {"r²SCAN": "0.002 0.084 0.000", "LAK": "0.003 0.087 0.000", "HSE06": "0.003 0.085 0.000"}, "isotropic_coupling_MHz": {"HSE06": -16.0}, "principal_values_MHz": {"HSE06": [0.5, 0.7, -49.1]}}, {"nucleus": "⁶⁷Zn of atom 54", "neighbours": "O at 1.92, 1.98, 2.01 and 2.04 Å; H at 1.70 Å; nearest metal Ga at 3.03 Å", "from_the_defect_Å": 1.7, "in_the_perfect_film": "O at 1.90, 1.92, 2.00 and 2.04 Å; nearest metal Ga at 2.98 Å", "moved_from_there_Å": 0.16, "spin_in_s,_p_and_d": {"r²SCAN": "-0.013 -0.006 0.083", "LAK": "-0.014 -0.009 0.090", "HSE06": "-0.014 -0.004 0.073"}, "isotropic_coupling_MHz": {"HSE06": -62.4}, "principal_values_MHz": {"HSE06": [-44.5, -65.9, -76.7]}}, {"nucleus": "¹¹⁵In of atom 14", "neighbours": "O at 2.08, 2.09, 2.18, 2.20 and 2.31 Å; H at 2.02 Å; nearest metal Zn at 3.00 Å", "from_the_defect_Å": 2.02, "in_the_perfect_film": "O at 2.09, 2.16, 2.18, 2.22, 2.25 and 2.39 Å; nearest metal Zn at 3.06 Å", "moved_from_there_Å": 0.27, "spin_in_s,_p_and_d": {"r²SCAN": "-0.004 0.005 0.020", "LAK": "-0.003 0.006 0.019", "HSE06": "-0.005 0.006 0.021"}, "isotropic_coupling_MHz": {"HSE06": -163}, "principal_values_MHz": {"HSE06": [-117, -183, -187]}}, {"nucleus": "¹¹⁵In of atom 6", "neighbours": "O at 2.12, 2.21, 2.22, 2.23, 2.29 and 2.31 Å; nearest metal Zn at 3.06 Å", "from_the_defect_Å": 3.09, "in_the_perfect_film": "O at 2.10, 2.21, 2.22, 2.28, 2.28 and 2.30 Å; nearest metal Zn at 3.13 Å", "moved_from_there_Å": 0.16, "spin_in_s,_p_and_d": {"r²SCAN": "-0.001 -0.002 0.000", "LAK": "-0.002 -0.002 0.000", "HSE06": "-0.002 -0.002 0.000"}, "isotropic_coupling_MHz": {"HSE06": -37.3}, "principal_values_MHz": {"HSE06": [-36.5, -37.0, -38.5]}}, {"nucleus": "⁶⁷Zn of atom 61", "neighbours": "O at 1.91, 1.97, 1.97 and 2.07 Å; nearest metal Zn at 2.78 Å", "from_the_defect_Å": 2.85, "in_the_perfect_film": "O at 1.90, 1.95, 1.96 and 2.10 Å; nearest metal Zn at 2.73 Å", "moved_from_there_Å": 0.07, "spin_in_s,_p_and_d": {"r²SCAN": "-0.001 -0.001 0.001", "LAK": "-0.002 -0.002 0.001", "HSE06": "-0.001 -0.002 0.001"}, "isotropic_coupling_MHz": {"HSE06": -5.6}, "principal_values_MHz": {"HSE06": [-5.4, -5.4, -5.9]}}], "ESR_pattern's_standard_deviation_mT": {"whole": {"r²SCAN": 18.2, "LAK": 16.8, "HSE06": 22.7}, "without_the_nucleus_that_adds_most": {"r²SCAN": 13.1, "LAK": 11.7, "HSE06": 15.0}}, "run_times": ["r²SCAN single point with spin, and hyperfine couplings, in VASP (163 atoms): 1,400 s on 16 vCPUs (Intel Xeon).", "LAK single point with spin, and hyperfine couplings, in VASP (163 atoms): 2,311 s on 16 vCPUs (Intel Xeon).", "HSE06 single point with spin, and hyperfine couplings, in VASP (163 atoms): 3,606 s on 32 vCPUs (AMD EPYC)."]}